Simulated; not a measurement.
{"formula": "Bi2ZnO4", "space_group": "C2/m", "property": "effective masses", "method": {"name": "r²SCAN+rVV10 without spin–orbit coupling or phonons, as the bare bands' conductivity masses, averaged over each edge's carriers at 300 K", "program": "The DFT code and BoltzTraP2 26.3.1", "known_error": "Without spin–orbit coupling, masses in compounds of Tl, Pb, Bi, Po or At can be far off, and in our tests on two lead chalcogenides were about four times the measured ones or more."}, "notes": ["The layers lie in the ab plane.", "A carrier's mass is the harmonic mean over directions.", "The distance to the next band is the least at one k-point, among the states within 0.1 eV of the edge.", "Spin–orbit coupling on its heavy atoms can change the masses markedly.", "Coordinates of k are in the reciprocal axes of the conventional cell.", "The remaining notes are on the crystal's structure and ground state.", "The gap of an oxide of Zn, Cd, In or tetravalent Sn in r²SCAN+rVV10 is often half the real one.", "With spin–orbit coupling a gap in r²SCAN+rVV10 is usually too narrow, so it needn't be nearer the real one than the gap without."], "caution": "The crystal's structure or ground state is in some doubt; see the notes after the results.", "values": {"electron_mass_mₑ": 0.52, "electron_masses_by_direction_mₑ": {"along b": 0.34, "at 14° from a": 0.52, "at 14° from the normal to the ab plane": 1.1}, "electron_mass_within_layers_mₑ": 0.42, "electron_density_of_states_mass_mₑ": 0.9, "effective_density_of_conduction_states_at_300_K_per_cm3": 2.1e+19, "conduction_bottom_at": "near k = (0.75, 0, −0.4)", "distance_to_the_next_conduction_band_eV": 0.14, "hole_mass_mₑ": 1.4, "hole_masses_by_direction_mₑ": {"along b": 1.0, "at 4° from a": 1.0, "at 4° from the normal to the ab plane": 5.8}, "hole_mass_within_layers_mₑ": 1.0, "hole_density_of_states_mass_mₑ": 1.5, "effective_density_of_valence_states_at_300_K_per_cm3": 4.7e+19, "valence_top_at": "zone-boundary point k = (1, 0, 0)", "distance_to_the_next_valence_band_eV": 0.06}, "structure": {"cell": {"a": 10.201, "b": 3.371, "c": 13.038, "beta": 112.34}, "sites": [["Bi", "4i", 0.2123, 0, 0.3657], ["Bi", "4i", 0.3422, 0, 0.1346], ["Zn", "2a", 0, 0, 0], ["Zn", "2c", 0, 0, 0.5], ["O", "4i", 0.0098, 0, 0.8529], ["O", "4i", 0.1547, 0, 0.6522], ["O", "4i", 0.3411, 0, 0.9696], ["O", "4i", 0.3744, 0, 0.53]], "relaxed_in": "r²SCAN+rVV10", "starting_structure": "a guess, made by putting other elements into a structure that a learned potential had relaxed, and scaling its cell"}, "ground_state": {"method": "r²SCAN+rVV10", "program": "dft", "energy_above_hull_meV_per_atom": 84, "magnetic_order": "none"}, "notes_on_the_results": {"notes": ["The remaining notes are on the crystal's structure and ground state.", "The crystal's relaxation moved far from the starting structure.", "Another structure of this formula, one built by analogy with a form of ZnSb₂O₄, in space group P4_2/mbc, lies 30 meV per atom below the crystal."]}, "run_times": {"this_property": ["r²SCAN+rVV10 single point with band energies, 5 runs (14 atoms, 64 k-points): from 5 s (bands at 82 k-points) to 14 s (bands at 320 k-points) on 16 vCPUs (AMD EPYC), summing to 56 s.", "r²SCAN+rVV10 single point with band energies (14 atoms, 64 k-points, bands at 1 k-point): 8 s on 4 vCPUs (AMD EPYC).", "BoltzTraP2, band interpolation and Boltzmann transport (14 atoms, 4 bands, 565 irreducible k-points): 5 s on 4 vCPUs (AMD EPYC).", "Together these used 16 vCPU-minutes."]}}